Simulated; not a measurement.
{"formula": "SrCa2SnH2", "space_group": "Cmcm", "property": "orbital make-up of the electronic states", "method": {"name": "r²SCAN, with Löwdin's projections of the states", "program": "our DFT code", "known_error": "In our tests on 61 crystals, our DFT code and VASP agreed within 0.05 eV on a centre and 1 point on a share nine times in ten, but another choice of orbitals often changes a share by 10 to 60% of itself, and typically moves a centre by 0.1 eV, or by 0.3 for an early metal's d and 0.7 for a metal's p."}, "notes": ["Our DFT code projects the states on free atoms' orbitals, made orthogonal by Löwdin's method, and our own script averages over energy, so counts and shares are approximate.", "A shell's centre is the mean energy of the middle 80% of its filled states, over all its element's atoms, and its marks are the means around their 10% and 90% points. Its count includes its share of the bonds, so a formally empty shell has one too.", "Energies are from the valence-band top, and states are counted down to −12 eV, or −17 for Sn 5s and Sn 5p. A shell may have gaps between its marks, so its centre is a mean and needn't be a level. Weight in a distant band can pull a mark far out, and the centre too.", "The shares of the highest filled and the lowest empty state are means over any states that are degenerate with them. Those within 0.3 eV can differ, since a flatter band nearby can outweigh that state.", "The rest of the states lies in shells that aren't named, such as most elements' outer s, or in no orbital, as between the atoms. Most metals' empty p shells aren't projected on, so their neighbours' counts and shares take in part of that weight.", "The empty d shells of Sr and Ca are projected on for the shares, and not for the counts.", "The d shells of Sr and Ca are wide enough to take in part of the neighbours' states, so their weight in the filled states can be too high.", "These states are calculated without spin–orbit coupling, which would split Sn 5p."], "caution": "The crystal's structure or ground state is in some doubt; see the notes after the results.", "values": {"filled_shells": {"Sn 5s": {"electrons_per_atom": 1.7, "centre_eV": -6.4, "lower_mark_eV": -6.8, "upper_mark_eV": -5.4}, "Sn 5p": {"electrons_per_atom": 4.5, "centre_eV": -0.94, "lower_mark_eV": -1.7, "upper_mark_eV": -0.4}, "H 1s": {"electrons_per_atom": 1.6, "centre_eV": -4.03, "lower_mark_eV": -4.9, "upper_mark_eV": -2.8}}, "shares_within_0.3_eV_of_the_valence_band_top_percent": {"Sn 5p": 61, "Ca 3d": 27, "Sr 4d": 6, "H 1s": 2, "the rest": 3}, "shares_within_0.3_eV_of_the_conduction_band_bottom_percent": {"Ca 3d": 46, "Sr 4d": 29, "Sn 5p": 4, "H 1s": 1, "the rest": 20}, "shares_of_the_highest_filled_state_percent": {"Sn 5p": 65, "Ca 3d": 25, "H 1s": 5, "Sr 4d": 1, "the rest": 5}, "shares_of_the_lowest_empty_state_percent": {"Ca 3d": 47, "Sr 4d": 28, "Sn 5p": 1, "the rest": 24}}, "structure": {"cell": {"a": 8.922, "b": 11.808, "c": 5.355}, "sites": [["Sr", "4c", 0, 0.1191, 0.25], ["Ca", "8g", 0.1996, 0.394, 0.25], ["Sn", "4c", 0, 0.6871, 0.25], ["H", "8e", 0.1595, 0, 0]], "relaxed_in": "r²SCAN", "starting_structure": "a calculated one from the Open Quantum Materials Database"}, "ground_state": {"method": "r²SCAN", "program": "our DFT code", "energy_above_hull_meV_per_atom": 18, "magnetic_order": "none"}, "notes_on_the_results": {"notes": ["The remaining notes are on the crystal's structure and ground state.", "In r²SCAN, a gap as narrow as this crystal's is often half the real one, or less."]}, "run_times": {"this_property": ["Our DFT code, r²SCAN single point with density of states, 2 runs (12 atoms, 96 k-points, 704-point k-mesh for the density of states): 26 to 29 s each on 16 vCPUs (Intel Xeon).", "Of these, the runs added for the analysis of the shells (methods run: r²SCAN) used 6.9 vCPU-minutes.", "Of these, the runs added for the analysis of the band edges (methods run: r²SCAN) used 7.7 vCPU-minutes.", "A calculation may also rest on runs that weren't added for it."]}}